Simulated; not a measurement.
{"formula": "Hf2ZrNiPd3As4", "space_group": "Pm", "property": "relaxed structure and formation energy", "method": {"name": "r²SCAN", "program": "dft", "known_error": "On compounds other than oxides and halides in our tests, it missed measured formation enthalpies by 0.06 eV per atom and volumes by 1.6% on average. Its competing phases and elements may have used any of our builds. Put on one zero, their energies agreed within 0.13 meV per atom in nine of ten, but about one magnetic run in fifty ended in another state."}, "notes": ["A learned potential took the relaxation's first steps, and DFT finished it. No distortion of lower symmetry was looked for, except any that an order of spins or orbitals brings, so the crystal may be unstable against one.", "The values with spin–orbit coupling rest on a further run, with no atom moved. All the others leave it out.", "The hull is built from a list of measured and predicted phases of these elements, in the same method. Most of those were relaxed by a learned potential and then loosely by DFT, which in a few left the potential's cell as it was.", "In our tests the cohesive energies of 22 transition metals missed by 0.4 eV per atom on average, and a compound carries its elements' errors in proportion.", "The states at the Fermi level are averaged over about 0.1 eV.", "A label such as Hf1 counts that element's sites, in the structure's order.", "The formation energy is relative to hcp Hf, ω-Zr (lower in r²SCAN than its usual form), ferromagnetic fcc Ni, fcc Pd (ferromagnetic in r²SCAN, unlike the real metal; the moments lower that metal by about 10 meV per Pd atom) and black As (not its usual form).", "Our list of phases has no other structure of this formula, so none was compared."], "structure": {"cell": {"a": 6.564, "b": 3.862, "c": 7.637, "beta": 91.63}, "sites": [["Hf", "1a", 0, 0, 0], ["Hf", "1b", 0.0712, 0.5, 0.3733], ["Zr", "1a", 0.505, 0, 0.8732], ["Ni", "1b", 0.6987, 0.5, 0.1267], ["Pd", "1a", 0.3941, 0, 0.2531], ["Pd", "1a", 0.9018, 0, 0.6164], ["Pd", "1b", 0.1738, 0.5, 0.7461], ["As", "1a", 0.313, 0, 0.5639], ["As", "1a", 0.7837, 0, 0.2978], ["As", "1b", 0.2962, 0.5, 0.063], ["As", "1b", 0.7783, 0.5, 0.8164]], "relaxed_in": "r²SCAN", "before_relaxation": {"source": "a calculated one from the Open Quantum Materials Database", "space_group": "Pm", "cell": {"a": 6.581, "b": 3.89, "c": 7.701, "beta": 91.13}, "sites": [["Hf", "1a", 0, 0, 0], ["Hf", "1b", 0.0713, 0.5, 0.3725], ["Zr", "1a", 0.5054, 0, 0.8723], ["Ni", "1b", 0.6979, 0.5, 0.1282], ["Pd", "1a", 0.3946, 0, 0.2525], ["Pd", "1a", 0.9009, 0, 0.6153], ["Pd", "1b", 0.1757, 0.5, 0.7436], ["As", "1a", 0.3164, 0, 0.5638], ["As", "1a", 0.7839, 0, 0.2987], ["As", "1b", 0.2958, 0.5, 0.0612], ["As", "1b", 0.7813, 0.5, 0.8174]]}}, "values": {"formation_energy_eV_per_atom": -0.85, "energy_above_hull_meV_per_atom": 19, "cohesive_energy_eV_per_atom": 5.11, "band_gap_eV": 0.0, "states_at_fermi_level_per_eV_per_atom": 0.09, "unenhanced_sommerfeld_coefficient_mJ_per_K2_per_mol_of_atoms": 0.21, "density_g_per_cm3": 9.66, "volume_Å3_per_atom": 17.59, "magnetic_order": "none", "formation_energy_with_spin_orbit_eV_per_atom": -0.847, "band_gap_with_spin_orbit_eV": 0.0, "states_at_fermi_level_with_spin_orbit_per_eV_per_atom": 0.09, "dimensions_of_bonding": 3, "is_polar": true, "nearest_neighbours_Å": {"Ni–As": 2.39, "Pd–As": 2.45, "Zr–As": 2.65, "Hf–As": 2.72}, "neighbours": {"Hf1": "5 As (1 at 2.72 and 4 at 2.77 Å), 2 Ni at 2.95 Å, 4 Pd (1 at 2.98, 2 at 2.99 and 1 at 3.18 Å), 2 Zr at 3.36 and 3.48 Å and 2 Hf at 3.46 Å", "Hf2": "5 As (2 at 2.75, 1 at 2.83 and 2 at 2.87 Å), 5 Pd (1 at 2.91, 2 at 2.92 and 2 at 3.03 Å), 1 Ni at 3.04 Å and 2 Hf at 3.46 Å", "Zr": "5 As (1 at 2.65, 2 at 2.68 and 2 at 2.80 Å), 2 Ni at 2.99 Å, 4 Pd (1 at 3.01, 2 at 3.05 and 1 at 3.30 Å) and 2 Hf at 3.36 and 3.48 Å [1 more As at 3.68 Å]", "Ni": "4 As (2 at 2.39, 1 at 2.44 and 1 at 2.67 Å), 3 Hf (2 at 2.95 and 1 at 3.04 Å), 2 Pd at 2.96 Å and 2 Zr at 2.99 Å [NiAs₄ tetrahedron, uneven bonds, angles 94 to 119°]", "Pd1": "4 As (1 at 2.45, 2 at 2.49 and 1 at 2.57 Å), 2 Ni at 2.96 Å, 1 Zr at 3.01 Å and 3 Hf (2 at 3.03 and 1 at 3.18 Å) [PdAs₄ tetrahedron, angles 97 to 120°]", "Pd2": "4 As (1 at 2.53, 2 at 2.61 and 1 at 2.74 Å), 2 Pd at 2.79 Å, 3 Hf (2 at 2.92 and 1 at 2.98 Å) and 1 Zr at 3.30 Å [PdAs₄ tetrahedron, angles 96 to 118°]", "Pd3": "4 As (1 at 2.53, 2 at 2.56 and 1 at 2.67 Å), 2 Pd at 2.79 Å, 3 Hf (1 at 2.91 and 2 at 2.99 Å) and 2 Zr at 3.05 Å [PdAs₄ tetrahedron, angles 95 to 118°]", "As1": "4 Pd (1 at 2.45, 2 at 2.56 and 1 at 2.74 Å), 1 Zr at 2.65 Å and 2 Hf at 2.87 Å", "As2": "2 Ni at 2.39 Å, 2 Pd at 2.53 and 2.57 Å and 3 Hf (1 at 2.72 and 2 at 2.75 Å)", "As3": "3 Pd (2 at 2.49 and 1 at 2.53 Å), 1 Ni at 2.67 Å, 3 Hf (2 at 2.77 and 1 at 2.83 Å) and 2 Zr at 2.80 Å", "As4": "1 Ni at 2.44 Å, 3 Pd (2 at 2.61 and 1 at 2.67 Å), 2 Zr at 2.68 Å and 2 Hf at 2.77 Å"}, "shortest_distances_of_other_pairs_Å": {"Zr–Zr": 3.86, "Ni–Ni": 3.86}, "lowest_mixture_of_other_formulas": [{"formula": "Hf3Pd4As4", "space_group": "Pm", "share_of_atoms": 0.651, "formation_energy_eV_per_atom": -0.847, "structure_is_from": "OQMD"}, {"formula": "Zr2Ni3As3", "space_group": "Pnma", "share_of_atoms": 0.242, "formation_energy_eV_per_atom": -0.861, "structure_is_from": "OQMD"}, {"formula": "Zr3Pd4As4", "space_group": "Pm", "share_of_atoms": 0.064, "formation_energy_eV_per_atom": -0.934, "structure_is_from": "OQMD"}, {"formula": "ZrAs", "space_group": "P6_3/mmc", "share_of_atoms": 0.026, "formation_energy_eV_per_atom": -1.332, "structure_is_from": "the Materials Project"}, {"formula": "HfPd3", "space_group": "P6_3/mmc", "share_of_atoms": 0.017, "formation_energy_eV_per_atom": -0.881, "structure_is_from": "the Materials Project"}], "energy_above_that_mixture_meV_per_atom": 19}, "notes_on_the_results": {"notes": ["Through its 5 As, Hf1 shares edges with 4 Hf, 2 Zr, 2 Ni and 4 Pd, and corners with 4 Zr, 2 Ni and 6 Pd. Through its 5 As, Hf2 shares edges with 4 Hf, 1 Ni and 5 Pd, and corners with 4 Zr, 3 Ni and 5 Pd. Through its 5 As, Zr shares edges with 2 Hf, 2 Zr, 2 Ni and 4 Pd, and corners with 8 Hf and 8 Pd. Through its 4 As, Ni shares edges with 3 Hf, 2 Zr and 2 Pd, and corners with 5 Hf, 2 Ni (Ni–As–Ni 108°) and 6 Pd. Through its 4 As, Pd1 shares edges with 3 Hf, 1 Zr and 2 Ni, and corners with 5 Hf, 3 Zr and 8 Pd (Pd–As–Pd 102 to 129°). Through its 4 As, Pd2 shares edges with 3 Hf, 1 Zr and 2 Pd, and corners with 3 Hf, 3 Zr, 4 Ni and 4 Pd (Pd–As–Pd 96 to 114°). Through its 4 As, Pd3 shares edges with 3 Hf, 2 Zr and 2 Pd, and corners with 3 Hf, 2 Zr, 2 Ni and 6 Pd (Pd–As–Pd 98 to 129°).", "No lower state came from starting with parallel or opposed spins.", "It has no gap, as the valence and conduction bands overlap, by at least 0.41 eV.", "With spin–orbit coupling it has no gap, as the valence and conduction bands overlap by at least 0.37 eV. Without it there is none, as they overlap by at least 0.41 eV. The two overlaps come from different k-points, so a change in them needn't all be the coupling's."]}, "run_times": {"relaxation_and_ground_state": ["The learned potential PET-OMat, first guess at the structure, which DFT may not use (11 atoms): 10 s on 4 vCPUs (Intel Xeon).", "r²SCAN single point, 5 runs (11 atoms): from 31 s (168 k-points, light settings) to 50 s (192 k-points, light settings) on 4 vCPUs, summing to 3.4 min.", "r²SCAN single point, 8 runs: from 14 s (11 atoms, 448 k-points) to 36 s (22 atoms, 96 k-points, spin-polarised, light settings) on 16 vCPUs (AMD EPYC), summing to 2.9 min.", "r²SCAN relaxation (11 atoms, 200 k-points, 6 steps): 20 s on 16 vCPUs (AMD EPYC).", "r²SCAN single point with band energies, 4 runs (11 atoms, 240 k-points): from 15 s (bands at 30 k-points) to 69 s (bands at 1,081 k-points) on 16 vCPUs, summing to 2.4 min.", "r²SCAN single point with density of states (11 atoms, 96 k-points, 768-point k-mesh for the density of states): 16 s on 16 vCPUs (AMD EPYC).", "r²SCAN+SOC single point with density of states (11 atoms, 96 k-points, 768-point k-mesh for the density of states): 65 s on 16 vCPUs (AMD EPYC).", "r²SCAN+SOC single point with band energies (11 atoms, 96 k-points, bands at 16 k-points): 24 s on 16 vCPUs (AMD EPYC).", "Together these used 2.2 vCPU-hours."]}}